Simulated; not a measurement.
{"formula": "TaNbSe4", "space_group": "P-6m2", "property": "relaxed structure and formation energy", "method": {"name": "r²SCAN+rVV10", "program": "dft", "known_error": "On layered crystals in our tests, it missed measured formation enthalpies by 0.08 eV per atom and volumes by 1.9% on average. Its competing phases and elements may have used one too. Put on one zero, their energies agreed within 0.13 meV per atom in nine of ten, but about one magnetic run in fifty ended in another state."}, "notes": ["A learned potential took the relaxation's first steps, and DFT finished it. No distortion of lower symmetry was looked for, except any that an order of spins or orbitals brings, so the crystal may be unstable against one.", "The values with spin–orbit coupling rest on a further run, with no atom moved and the spins started along c. All the others leave it out.", "The hull is built from a list of measured and predicted phases of these elements, in the same method. Most of those were relaxed by a learned potential and then loosely by DFT, which in a few left the potential's cell as it was.", "In our tests the cohesive energies of 22 transition metals missed by 0.4 eV per atom on average, and a compound carries its elements' errors in proportion.", "A label such as Se1 counts that element's sites, in the structure's order.", "Through its 6 Se, Ta shares edges with 6 Ta. Through its 6 Se, Nb shares edges with 6 Nb.", "The formation energy is relative to bcc Ta, bcc Nb and trigonal Se.", "Our list of phases has no other structure of this formula, so none was compared.", "Its gap is called direct or indirect in the zone of the magnetic cell, which is 4 times as large as the crystal's primitive cell and folds its bands.", "r²SCAN+rVV10 can choose the wrong magnetic order, or give one to a crystal that really has none."], "caution": "Some of these results are doubtful; see the notes after them.", "values": {"formation_energy_eV_per_atom": -0.975, "energy_above_hull_meV_per_atom": 0, "cohesive_energy_eV_per_atom": 5.29, "band_gap_eV": 0.1, "gap_is_direct": false, "least_direct_gap_eV": 0.18, "density_g_per_cm3": 7.32, "volume_Å3_per_atom": 22.29, "magnetic_order": "antiferromagnetic", "kind_of_order_is_decided_in_this_method": true, "net_moment_μB_per_formula_unit": 0.0, "formation_energy_with_spin_orbit_eV_per_atom": -0.97, "band_gap_with_spin_orbit_eV": 0.0, "dimensions_of_bonding": 2, "is_polar": false, "nearest_neighbours_Å": {"Nb–Se": 2.6, "Ta–Se": 2.6}, "neighbours": {"Ta": "6 Se at 2.60 Å and 6 Ta at 3.46 Å [TaSe₆ trigonal prism]", "Nb": "6 Se at 2.60 Å and 6 Nb at 3.46 Å [NbSe₆ trigonal prism]", "Se1": "3 Ta at 2.60 Å", "Se2": "3 Nb at 2.60 Å"}, "lowest_mixture_of_other_formulas": [{"formula": "TaNb3Se8", "space_group": "Pm", "share_of_atoms": 0.667, "formation_energy_eV_per_atom": -0.993, "structure_is_by_analogy": true}, {"formula": "TaSe2", "space_group": "P6_3/mmc", "share_of_atoms": 0.333, "formation_energy_eV_per_atom": -0.938, "structure_is_from": "the Materials Project"}], "energy_above_that_mixture_meV_per_atom": 0}, "structure": {"cell": {"a": 3.461, "c": 12.892}, "sites": [["Ta", "1a", 0, 0, 0], ["Nb", "1b", 0, 0, 0.5], ["Se", "2h", "1/3", "2/3", 0.129], ["Se", "2i", "2/3", "1/3", 0.3704]], "relaxed_in": "r²SCAN+rVV10", "before_relaxation": {"source": "a guess, made by putting other elements into another crystal's structure, and relaxing or resizing it with learned potentials", "space_group": "P-6m2", "cell": {"a": 3.489, "c": 13.24}, "sites": [["Ta", "1a", 0, 0, 0], ["Nb", "1b", 0, 0, 0.5], ["Se", "2h", "1/3", "2/3", 0.1245], ["Se", "2i", "2/3", "1/3", 0.3747]]}}, "notes_on_the_results": {"notes": ["The strongest bonds, judged by their lengths, form layers, and the shortest contact between those is Se–Se at 3.70 Å.", "The relaxed crystal is itself among the listed phases, one built by analogy with a form of TaWSe₄.", "In its magnetic order, a distortion shifts atoms by up to 0.01 Å, which is averaged out in the structure that is given.", "With spin–orbit coupling it has no gap, as the valence and conduction bands overlap by at least 0.31 eV.", "Calculated moments can open a gap as narrow as this crystal's in one that is really a metal, as r²SCAN's do in TaSe₂, though a real gap may also be wider."]}, "run_times": {"relaxation_and_ground_state": ["The learned potential PET-MAD, first guess at the structure, which DFT may not use (6 atoms): 10 s on 4 vCPUs (Intel Xeon).", "r²SCAN+rVV10 single point, 7 runs (6 atoms): from 7 s (363 k-points, light settings) to 33 s (576 k-points, spin-polarised, light settings) on 4 vCPUs (AMD EPYC), summing to 2.4 min.", "r²SCAN+rVV10 single point, 7 runs (spin-polarised, light settings): from 13 s (12 atoms, 216 k-points) to 99 s (24 atoms, 144 k-points) on 16 vCPUs (AMD EPYC), summing to 5.0 min.", "r²SCAN+rVV10 relaxation, 5 runs (spin-polarised): from 22 s (6 atoms, 363 k-points, 7 steps) to 2.7 min (24 atoms, 192 k-points, 2 steps) on 16 vCPUs (AMD EPYC), summing to 6.0 min.", "r²SCAN+rVV10 single point (24 atoms, 108 k-points, spin-polarised, light settings): 90 s on 16 vCPUs (AMD EPYC).", "r²SCAN+rVV10 single point with band energies, 4 runs (24 atoms, spin-polarised): from 41 s (24 k-points, bands at 13 k-points) to 3.1 min (192 k-points, bands at 100 k-points) on 16 vCPUs (AMD EPYC), summing to 9.0 min.", "r²SCAN+rVV10+SOC single point with band energies (24 atoms, 24 k-points, bands at 13 k-points): 15 min on 16 vCPUs (AMD EPYC).", "Together these used 9.8 vCPU-hours."]}}